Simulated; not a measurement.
{"formula": "MgZn3Se4", "space_group": "P-43m", "property": "a dopant's or impurity's charge states, levels and formation energy", "of": {"defect": "Be on Zn's site"}, "series": ["Guests on Zn's site in MgZn3Se4 (P-43m)", "Be on Zn's site in different crystals"], "results": {"r²SCAN": {"method": {"name": "r²SCAN supercell at one k-point, searched from several starting structures in PBEsol, corrected for its size, and set against HSE06's band edges, with the energies of the states that are stable or nearly so from a larger supercell of 96 atoms", "program": "VASP 6.6.1 for the supercells and the alignment of the band edges, and our DFT code for the host's permittivities, gap in HSE06 and competing phases, with our own scripts for the search, the relaxations and the size correction", "known_error": "As it's run here, against 16 measured levels of s and p elements on a site (12 in Si or Ge), this method was 0.09 eV off on average, or 7% of the gap (34% at worst), where guessing mid-gap is 31% off. That passed our mark. It gave no value for 2 more. The tests of the method as it's run here weren't blind: the calculation, and our rules for which values count, were refined after results on those cases had been seen, though nothing was fitted to them. Formation energies were checked only for 8 interstitial 3d metals in Si, and were 0.43 eV (16%) from measured ones on average, and mostly too low.", "formation_energies": "They are VASP's, all raised by 0.01 eV, which is our DFT code's difference from it on single points at a charge of 0, each with its own elements. That is because VASP's PAW files here are lighter."}, "values": {"host_band_gap_in_HSE06_eV": 2.64, "stable_charges": [0], "transition_levels": [], "formation_energy_with_fermi_level_at_valence_band_top_eV": {"+2": 0.92, "0": 0.22}, "formation_energy_with_fermi_level_in_mid_gap_eV": 0.22, "growth_for_these_energies": {"favours_the_defect": "most", "chemical_potentials_from_elements_at_0_K_eV": {"Be": -0.17, "Zn": 0.0}, "in_equilibrium_with": ["the phases into which the crystal would decompose, in its place", "solid ZnSe from the Materials Project", "solid BeSe from the Materials Project"]}}, "bader_charges": {"method": "Bader's partition of r²SCAN's density in our DFT code, on VASP's structures and spins, in units of e. They are usually much smaller than formal charges.", "by_the_cell's_charge": {"0": {"guest": 1.64, "atom_that_it_replaces": 0.84, "nearest_neighbours": [{"element": "Se", "count": 4, "mean_charge": -1.24, "in_the_perfect_crystal": -1.04}]}}}, "second_code": {"method": "Our DFT code repeated the stable states in r²SCAN as single points on VASP's structures and spins, with its own PAW files and its own energies of the elements. It then searched each for a lower electronic state, with the spin free and the atoms held. The structures, the band edges, any change in a larger supercell and any hydrogen-like estimate are taken from the first calculation, so those aren't checked.", "formation_energy_from_the_elements_in_mid_gap": {"VASP_eV": 0.04, "dft_eV": 0.05}, "search_by_charge": {"0": "It found no state more than 0.05 eV lower."}}}, "HSE06": {"method": {"name": "HSE06 supercell at one k-point, with the atoms relaxed from where r²SCAN left them after a search in PBEsol, and corrected for its size, with r²SCAN's changes of energy in a larger supercell of 96 atoms", "program": "Our DFT code, after the semilocal runs in VASP 6.6.1, with our own scripts for the search, the relaxations and the size correction", "known_error": "As it's run here, against 18 measured levels of s and p elements on a site (13 in Si or Ge), this method was 0.08 eV off on average, or 9% of the gap (36% at worst), and mostly too high, where guessing mid-gap is 32% off. That passed our mark. The tests of the method as it's run here weren't blind: the calculation, and our rules for which values count, were refined after results on those cases had been seen, though nothing was fitted to them."}, "values": {"host_band_gap_eV": 2.64, "stable_charges": [0], "transition_levels": []}}, "DD-RSH-CAM": {"method": {"name": "DD-RSH-CAM supercell at one k-point, with the atoms relaxed from where r²SCAN left them after a search in PBEsol, and corrected for its size, with r²SCAN's changes of energy in a larger supercell of 96 atoms", "program": "Our DFT code, after the semilocal runs in VASP 6.6.1, with our own scripts for the search, the relaxations and the size correction", "known_error": "As it's run here, against 16 measured levels of s and p elements on a site (13 in Si or Ge), this method was 0.10 eV off on average, or 10% of the gap (42% at worst), and mostly too high, where guessing mid-gap is 31% off. That passed our mark. It gave no value for 2 more. The tests of the method as it's run here weren't blind: the calculation, and our rules for which values count, were refined after results on those cases had been seen, though nothing was fitted to them."}, "values": {"host_band_gap_eV": 3.37, "stable_charges": [0], "transition_levels": []}}}, "agreement": "The functionals r²SCAN, HSE06 and DD-RSH-CAM agree that this defect stays neutral, with no donor or acceptor level. These results aren't independent: the hybrids start from r²SCAN's structures and spins, or from each other's, and try no other charge, and r²SCAN takes HSE06's band edges.", "formation_energy_from_the_elements_in_mid_gap": {"about": "The guest comes from its element at 0 K, and any atom that it replaces returns to its own, so no compound limits their chemical potentials. The Fermi level is in the middle of HSE06's gap, and each method has its own lowest charge there. The elements have r²SCAN's structures and magnetic orders in each method, but for weak moments and moves worth under 0.05 eV, and any change that r²SCAN found in a larger supercell is added in each. Unless it's noted otherwise, the r²SCAN and rev-vdW-DF2 values are VASP's, shifted by our DFT code's difference from it on single points in r²SCAN. The HSE06 value comes from the same code and supercells as its levels, with no dispersion forces. The rev-vdW-DF2 value comes from single points in VASP on r²SCAN's structures and spins, at each charge within 0.5 eV of the lowest in r²SCAN. HSE06's and rev-vdW-DF2's formation energies haven't been checked against measurements.", "r²SCAN": {"program": "VASP, shifted towards our DFT code", "charge": 0, "energy_eV": 0.05}, "HSE06": {"program": "our DFT code", "charge": 0, "energy_eV": 0.07, "by_charge_with_fermi_level_at_valence_band_top_eV": {"0": 0.07}}, "rev-vdW-DF2": {"program": "VASP, shifted towards our DFT code", "charge": 0, "energy_eV": -0.14}, "agreement": {"on_the_sign": "too near zero to tell", "spread_eV": 0.21}}, "explaining_quantities": {"about": "These are for the first supercell, and the charges that came out stable, except those whose energy is only an estimate. Each functional relaxes from the last one's structure, and stops once it's predicted to gain under 8 meV more (16 in r²SCAN, after its first step), so distances may be a few hundredths of an Å off its own minimum, or still the last one's. One k-point can split bonds that should be equal, by as much as 6% for a soft centre in a narrow gap, and so a splitting of that size doesn't show a real distortion. A guest's move off its site may be false too. Orbitals are Kohn–Sham ones at the supercell's one k-point, which misses the band edges, and count from that functional's own valence-band top with no correction for the cell's charge, so they aren't transition levels. The nearest atoms needn't all be bonded.", "host_band_edges_on_r²SCAN's_structure_with_the_mean_potentials_aligned": {"r²SCAN": {"valence_band_top_eV": 0.0, "conduction_band_bottom_eV": 2.12}, "HSE06": {"valence_band_top_eV": -0.35, "conduction_band_bottom_eV": 2.29}}, "host_static_permittivity_in_r²SCAN_principal_values": [8.8, 8.8, 8.8], "r²SCAN": {"moments_and_shares": "within VASP's atomic spheres", "nearest_atoms_of_the_replaced_atom_Å": {"Se": [2.46, 2.46, 2.47, 2.47]}, "by_charge": {"0": {"no_atom_moved_in_this_functional": true, "nearest_atoms_Å": {"Se": [2.29, 2.29, 2.29, 2.3]}, "guest_off_its_site_Å": 0.01, "largest_move_of_a_host_atom_Å": 0.17, "the_cell's_moment_μB": 0, "highest_filled_orbital": {"eV": -0.41, "percent_on_the_guest": 0}, "lowest_empty_orbital": {"eV": 3.57, "percent_on_the_guest": 1}}}}, "HSE06": {"moments_and_shares": "Hirshfeld's and Voronoi's, in our DFT code", "nearest_atoms_of_the_replaced_atom_Å": {"Se": [2.46, 2.46, 2.47, 2.47]}, "by_charge": {"0": {"nearest_atoms_Å": {"Se": [2.28, 2.28, 2.28, 2.28]}, "guest_off_its_site_Å": 0.01, "largest_move_of_a_host_atom_Å": 0.19, "the_cell's_moment_μB": 0, "highest_filled_orbital": {"eV": -0.42, "percent_on_the_guest": 0}, "lowest_empty_orbital": {"eV": 4.15, "percent_on_the_guest": 1}}}}, "DD-RSH-CAM": {"moments_and_shares": "Hirshfeld's and Voronoi's, in our DFT code", "nearest_atoms_of_the_replaced_atom_Å": {"Se": [2.47, 2.47, 2.47, 2.47]}, "by_charge": {"0": {"nearest_atoms_Å": {"Se": [2.27, 2.27, 2.27, 2.27]}, "guest_off_its_site_Å": 0.0, "largest_move_of_a_host_atom_Å": 0.2, "the_cell's_moment_μB": 0, "highest_filled_orbital": {"eV": -0.4, "percent_on_the_guest": 0}, "lowest_empty_orbital": {"eV": 4.87, "percent_on_the_guest": 1}}}}}, "structure": {"host": {"relaxed_in": "r²SCAN", "relaxed_by": "our DFT code", "cell": {"a": 5.738}, "sites": [["Mg", "1a", 0, 0, 0], ["Zn", "3c", 0, 0.5, 0.5], ["Se", "4e", 0.2562, 0.2562, 0.2562]], "starting_structure": "an ordered model of a disordered alloy, made by putting other elements into a structure from the Materials Project or the Crystallography Open Database and relaxing it with the learned potential PET-OMat"}, "defect_in_r²SCAN": {"supercell_vectors_Å": [[-5.738, -5.738, 5.738], [-5.738, 5.738, 5.738], [-5.738, 0.0, -11.475]], "the_16_nearest_atoms_from_the_guest_by_charge_Å": {"0": [["Se", -1.36, 1.31, -1.31], ["Se", -1.36, -1.3, 1.31], ["Se", 1.36, -1.31, -1.3], ["Se", 1.36, 1.31, 1.31], ["Zn", -2.82, 2.82, 0.01], ["Zn", -2.82, -0.01, -2.83], ["Zn", 2.83, -0.01, 2.83], ["Zn", 2.83, 2.83, -0.01], ["Zn", -2.82, 0.0, 2.84], ["Zn", 2.83, 0.0, -2.84], ["Zn", -2.82, -2.84, 0.0], ["Mg", 0.01, -2.84, -2.84], ["Zn", 2.83, -2.85, 0.0], ["Mg", 0.01, 2.84, -2.84], ["Mg", -0.01, -2.84, 2.84], ["Mg", 0.0, 2.84, 2.85]]}}}, "notes": {"on all the methods": ["Charges from +2 to −2 were calculated, in a supercell of 48 atoms whose images lie 9.9 Å apart. There, at one mean-value k-point, away from Γ, VASP relaxed 23 defect structures with PBEsol, and then, with r²SCAN, the best at each charge that the defect held. A relaxation stops, often at its first step in the second functional, once it is predicted to gain under 4 meV more in the first or 8 meV in the second (16 after its first step), and that gain is counted. One that runs out of steps may have up to 50 meV left. The size correction (after Kumagai and Oba) uses a static permittivity of 8.8. Of the structures in PBEsol, 4 began from random distortions, at a charge of 0. Where PBEsol left other forms near the best there, the lowest few were relaxed in r²SCAN too. Last, two in PBEsol began from the best structure of a nearby charge. That stage found no clearly lower state that is counted.", "An electron that might trap itself beside it wasn't sought.", "Only the nearest neighbours are listed, so longer bonds may be left out.", "Every value leaves out spin–orbit coupling, which in r²SCAN narrows the host's gap by 0.12 eV (6%).", "The host was relaxed with its symmetry kept. On a coarser k-mesh that both codes took, VASP's gap with the supercell's PAW files differs from our DFT code's in HSE06 by −0.017 eV (−0.7%), and in DD-RSH-CAM by −0.040 eV (−1.2%).", "DD-RSH-CAM's share of exact exchange comes from the electronic permittivity in r²SCAN, and wasn't made self-consistent. Fitted to the screening in the random-phase approximation on r²SCAN's bands, its inverse range is 1.21 Å⁻¹.", "The search can still miss a lower structure. In 91 settled defects of a random sample, twelve further random starting structures at each charge that they held lowered the least energy at some Fermi level by over 0.1 eV in 11, in r²SCAN's first supercell. The median of those falls was 0.4 eV (17% of the gap), and the largest 1.9 eV. Counting unstable charges too, 27 of 424 states fell by over 0.1 eV. This record's values include no such further random structures.", "To scale any error here, 0.1 eV is 3.8% of this crystal's gap in HSE06. The tests and other runs of ours that the methods' notes cite mostly used earlier builds of the programs."], "on r²SCAN": ["Aligned by the mean electrostatic potential, HSE06's valence-band top lies 0.35 eV below r²SCAN's, and its conduction-band bottom 0.17 eV above r²SCAN's, whose gap is 2.12 eV with the supercell's settings. Unless it is said below, a deep level stays put while those edges move, so its depth changes by that edge's shift.", "With r²SCAN, VASP also relaxed the states that are stable or nearly so in a larger supercell, of 96 atoms whose images lie 14.1 Å apart, and corrected them likewise. That changed their energies by −0.01 eV at 0. The results include those changes, while the structures are the first cell's. Any other charge takes the change of the nearest one that was repeated. Counting from the valence-band top, the first cell alone gave no level in the gap.", "The defect is neutral at every Fermi level, with no level in the gap. No positive state was found to be stable in the gap (though the crossing (+2/0) lies only 0.35 eV inside the valence band).", "At a charge of 0, it has 4 Se at 2.29 Å, where Zn had 4 Se at 2.46 Å.", "At a charge of +2 it or the atoms near it can rearrange, but the best such structure that was found misses being stable by 0.70 eV where it comes nearest: it has 4 Se at 2.19 to 2.30 Å, where Zn had 4 Se at 2.46 Å, and lies 0.4 Å off the site, and 2 Se atoms have moved 0.8 to 0.9 Å off their sites, and two Se have formed a bond of 2.42 Å.", "These energies put the crystal 14 meV per atom above its competing phases of other formulas, which is within the functional's error, so it is taken as level with them, which narrows the chemical potentials' range or fixes them.", "With the Fermi level at the valence-band top, the formation energy is 7.51 eV at a charge of −2. By these runs that charge is never stable, and in a larger cell the defect may not keep it.", "HSE06 often makes so wide a gap too narrow, by a few tenths of an eV or, in the widest, by over 2 eV, so levels may lie further from one edge or both than is given, and one just inside the true gap may be missed. The edges' error also passes into the formation energies of charged states, and of those with a shallow or localised carrier.", "The chemical potentials rest on energies at 0 K in r²SCAN, by our DFT code, of the elements, the host and any competing phases, each relaxed within its symmetry and searched for lower magnetic states in small cells. Those phases were picked from lists of known and predicted crystals by earlier calculations and learned potentials' estimates, so one may have been missed. Unmeasured cells that seem to be only the host with a little of the guest weren't counted.", "The formation energy depends only on the difference between the two chemical potentials, and other pairs may give the same."], "on HSE06": ["Our DFT code then relaxed the perfect cell and three of the defect's structures in HSE06, on the same lattice. The perfect cell's atoms hardly moved. The valence-band top and the gap of 2.64 eV are HSE06's by our DFT code for the crystal's own cell, whose atoms were relaxed likewise, but on a k-mesh and with its symmetry kept. That hardly changed the gap.", "At each structure's end our DFT code searched for a lower electronic state, with the net spin free. The atoms were held in that search, so it can miss a state that is lower only once they have moved. For the states that count it found none more than 0.03 eV lower.", "With r²SCAN, VASP also relaxed the states that are stable or nearly so in a larger supercell, of 96 atoms whose images lie 14.1 Å apart, and corrected them likewise. That changed their energies by −0.01 eV at 0. HSE06 wasn't run in that cell, and its energies at those charges are given the same changes. Any other charge takes the change of the nearest one that was repeated.", "The defect is neutral at every Fermi level, with no level found in the gap. No positive state was found to be stable in the gap (though the crossing (+2/0) lies only 0.28 eV inside the valence band). No negative state was found to be stable in the gap.", "Counting from the valence-band top, the study from r²SCAN's energies, in the same gap, has no level in the gap.", "At a charge of 0, it has 4 Se at 2.28 Å, where Zn had 4 Se at 2.46 Å.", "At a charge of +2 it can rearrange, but the best such structure that was found misses being stable by 0.56 eV where it comes nearest: it has 4 Se at 2.18 to 2.29 Å, where Zn had 4 Se at 2.46 Å, and lies 0.4 Å off the site, and 2 Se atoms have moved 0.9 Å off their sites, and two Se have formed a bond of 2.38 Å.", "The defect's own relaxation in HSE06 gained 0.01 eV at +2, 0.00 eV at 0 and 0.02 eV at −2.", "HSE06 often makes so wide a gap too narrow, by a few tenths of an eV or, in the widest, by over 2 eV, so levels may lie further from one edge or both than is given, and one just inside the true gap may be missed."], "on DD-RSH-CAM": ["Our DFT code then relaxed the perfect cell and three of the defect's structures in DD-RSH-CAM, on the same lattice. The perfect cell's atoms moved by up to 0.02 Å, which gained 0.03 eV, and the defect's structures were given the same moves beforehand. The valence-band top and the gap of 3.37 eV are DD-RSH-CAM's by our DFT code for the crystal's own cell, whose atoms were relaxed likewise, but on a k-mesh and with its symmetry kept. That widened the gap by 0.01 eV. DD-RSH-CAM's share of exact exchange falls from 100% at short range to 17% at long range, which is the inverse of the crystal's electronic permittivity, and is half way between at 0.4 Å.", "At each structure's end our DFT code searched for a lower electronic state, with the net spin free. The atoms were held in that search, so it can miss a state that is lower only once they have moved. For the states that count it found none more than 0.03 eV lower.", "With r²SCAN, VASP also relaxed the states that are stable or nearly so in a larger supercell, of 96 atoms whose images lie 14.1 Å apart, and corrected them likewise. That changed their energies by −0.01 eV at 0. DD-RSH-CAM wasn't run in that cell, and its energies at those charges are given the same changes. Any other charge takes the change of the nearest one that was repeated.", "The defect is neutral at every Fermi level, with no level found in the gap. No positive state was found to be stable in the gap (though +2 misses by under 0.01 eV). No negative state was found to be stable in the gap.", "Counting from the valence-band top, the study from r²SCAN's energies, in HSE06's gap of 2.6 eV, has no level in the gap.", "At a charge of 0, it has 4 Se at 2.27 Å, where Zn had 4 Se at 2.47 Å.", "At a charge of +2 it can rearrange, but the best such structure that was found misses being stable by 0.00 eV where it comes nearest: it has 4 Se at 2.16 to 2.29 Å, where Zn had 4 Se at 2.47 Å, and lies 0.4 Å off the site, and 2 Se atoms have moved 0.9 Å off their sites, and two Se have formed a bond of 2.36 Å.", "The defect's own relaxation in DD-RSH-CAM gained 0.03 eV at +2, 0.01 eV at 0 and 0.06 eV at −2."]}, "run_times": ["HSE06 single point, with a search for lower states, in our DFT code (48 atoms): 113 s on 8 vCPUs (AMD EPYC).", "HSE06 relaxation, with a search for lower states, in our DFT code, 4 runs (48 atoms): 54 to 176 s each on 8 vCPUs (AMD EPYC).", "HSE06 band edges of the host in our DFT code (8 atoms): 8 s on 16 vCPUs (AMD EPYC).", "HSE06 relaxation of the host's own cell in our DFT code (8 atoms): 14 s on 8 vCPUs (AMD EPYC).", "HSE06 band edges of the host in our DFT code (8 atoms): 13 s on 8 vCPUs (AMD EPYC).", "DD-RSH-CAM single point, with a search for lower states, in our DFT code (48 atoms): 151 s on 8 vCPUs (AMD EPYC).", "DD-RSH-CAM relaxation, with a search for lower states, in our DFT code, 4 runs (48 atoms): 108 to 302 s each on 8 vCPUs (AMD EPYC).", "DD-RSH-CAM band edges of the host in our DFT code (8 atoms): 13 s on 16 vCPUs (AMD EPYC).", "DD-RSH-CAM relaxation of the host's own cell in our DFT code (8 atoms): 32 s on 8 vCPUs (Intel Xeon).", "DD-RSH-CAM band edges of the host in our DFT code (8 atoms): 18 s on 8 vCPUs (Intel Xeon).", "HSE06 single point of a reference in our DFT code, 2 runs (2 atoms): 12 to 15 s each on 8 vCPUs (AMD EPYC).", "r²SCAN single point, with a search for lower states, in our DFT code, 2 runs (48 atoms): 40 to 61 s each on 8 vCPUs (AMD EPYC, Intel Xeon).", "r²SCAN single point of a reference in our DFT code, 2 runs (2 atoms): 4 to 11 s each on 8 vCPUs (AMD EPYC, Intel Xeon)."]}